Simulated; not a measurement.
{"formula": "Mg2Pt3O8", "space_group": "C2/m", "property": "point defect", "of": {"defect": "Dy on Pt's site", "site": ["Pt", "4h", 0, 0.2516, 0.5]}, "method": {"name": "r²SCAN supercell at one k-point, searched from several starting structures in PBEsol, corrected for its size, and set against HSE06's band edges, with the 4f electrons of Dy held in the core, as many as Dy³⁺ has", "program": "VASP 6.6.1, with our DFT code for the band edges and the permittivity, and pydefect 0.10.1 for the correction", "known_error": "This sort of defect wasn't checked systematically, but donors' levels deeper than 0.1 eV were 0.4 eV from measured ones on average, and anion vacancies' 0.6 eV; any level at which the 4f shell of Dy gains or loses an electron is missing, and so is any charge that needs one, and localised holes were up to 0.8 eV too deep; formation energies were 0.5 eV off for Schottky and Frenkel pairs, nearly all in halides, and a like calculation of neutral oxygen vacancies was 0.8 eV off."}, "notes": ["Charges from +1 to −1 were calculated, in a supercell of 78 atoms whose images lie 9.6 Å apart. There, at one mean-value k-point, away from Γ, VASP relaxed nine defect structures with PBEsol, and then, with r²SCAN, the best at each charge that the defect held. A relaxation stops, often at its first step in the second functional, once it is predicted to gain under 4 meV more in the first or 8 meV in the second, and that gain is counted. One that runs out of steps may have up to 50 meV left. The size correction (after Kumagai and Oba) uses a static permittivity of 7.3 to 10.3 by axis. Of two sites it is on the one that is lowest at a charge of −1, by 0.29 eV in PBEsol. Its other charges were started only there, and on another site its levels may differ.", "The 4f electrons of Dy are held in the core, so any band edge, level or trapping that they would bring is left out.", "Only the nearest neighbours are listed, so longer bonds may be left out. In such a compound of Pt, HSE06's gap may be too wide as well as too narrow, and the levels' depths err with it. The edges' error also passes into the formation energies of charged states, and of those with a shallow or localised carrier.", "The remaining notes are on the crystal's structure and ground state.", "In our tests on compounds of Rh, Ir, Pd, Pt or Au with oxygen or a halogen, the gap in r²SCAN was typically 30 to 50% narrower than HSE06's, which may itself be too wide."], "caution": "Some of these results are doubtful; see the notes after them.", "structure": {"cell": {"a": 9.634, "b": 6.03, "c": 5.297, "beta": 100.75}, "sites": [["Mg", "4i", 0.2976, 0, 0.9202], ["Pt", "2a", 0, 0, 0], ["Pt", "4h", 0, 0.2516, 0.5], ["O", "4i", 0.1046, 0, 0.3645], ["O", "4i", 0.3961, 0, 0.6274], ["O", "8j", 0.1224, 0.2276, 0.8574]], "relaxed_in": "r²SCAN", "starting_structure": "a calculated one from the Alexandria database"}, "values": {"host_band_gap_eV": 3.04, "stable_charges": [0, -1], "further_charges_may_be_stable": true, "transition_levels": [{"charges": "0/-1", "above_valence_band_eV": 0.57, "below_conduction_band_eV": 2.47, "kind": "hole localised at the defect"}], "formation_energy_with_fermi_level_at_valence_band_top_eV": {"0": 2.48, "-1": 3.06}, "formation_energy_with_fermi_level_in_mid_gap_eV": 1.54, "growth_for_these_energies": {"chemical_potentials_from_elements_at_0_K_eV": {"Dy": -10.03, "Pt": -1.11}, "in_equilibrium_with": ["the phases into which the crystal would decompose, in its place", "solid PtO₂ from the Materials Project", "solid Mg₂PtO₄ (structure by analogy)", "solid Dy₂Pt₂O₇ from the Materials Project", "solid MgPt₃O₆ from the Materials Project"]}, "unpaired_electrons_outside_4f_shells": {"0": 1, "-1": 0}}, "ground_state": {"method": "r²SCAN", "program": "our DFT code", "energy_above_hull_meV_per_atom": 35, "magnetic_order": "none"}, "notes_on_the_results": {"notes": ["Aligned by the mean electrostatic potential, HSE06's valence-band top lies 0.91 eV below r²SCAN's, and its conduction-band bottom 0.44 eV above r²SCAN's, whose gap is 1.69 eV with the supercell's settings. These values leave out spin–orbit coupling, which widens the ground state's gap by 0.04 eV. Unless it is said below, a deep level stays put while those edges move, so its depth changes by that edge's shift.", "At the level (0/−1) the hole is localised on and around one Pt (one with 6 O neighbours). Its energy is taken from the orbital that it empties, in the distorted cell with that orbital filled, since r²SCAN would spread it out, and moves with the valence-band top from r²SCAN to HSE06. In our tests holes that spread this far over their neighbours came out 0.2 to 0.3 eV too deep in a cell of the usual size. It isn't known whether the defect can turn positive, since no starting structure put a second hole into the first one's distortion.", "At a charge of −1, it has 6 O at 2.15 to 2.30 Å, where Pt had 6 O at 1.99 to 2.04 Å. At a charge of 0 the defect has the localised hole. 27% of its orbital is on one Pt, with 26% in all on two O nearby. The Pt's 6 bonds to O, of 2.00 to 2.05 Å, shorten by between 0.00 and 0.06 Å.", "By these energies the crystal can't form from O₂ at 1000 K and 1 bar (−1.10 eV for O), so, of the growths that its competing phases allow, the one that needs the least of that gas is taken, whether or not it is the best. These energies put the crystal 35 meV per atom above its competing phases of other formulas, so it is taken as level with them, which narrows the chemical potentials' range or fixes them.", "The following capture's numbers are only for information, and aren't settled, since the carrier is loosely trapped, and in GaN such a one's emission came out 0.8 eV too low. At a charge of 0 the defect can capture an electron from the conduction-band bottom, which frees 2.47 eV. The atoms then move, by 1.0 amu^½ Å in mass-weighted distance, and give 0.25 eV to phonons, so the emission peaks at 2.22 eV. Of that relaxation, 0.13 eV is the correction for the cell's size, mostly for the ions' polarisation beyond it. The motion and its forces are only those within the cell. By the forces that set off that motion, the phonons' mean energy is 70 meV, and so the Huang–Rhys factor is 3.5. That makes the band 0.31 eV wide at half its height in the cold, and 0.33 eV at 300 K. The two states' parabolas cross 5.0 eV up, which is the classical barrier to capture without light. Any error in HSE06's gap passes into these energies.", "The remaining notes are on the crystal's structure and ground state.", "Another structure of this formula, one built by analogy with a form of Ca₂Pt₃O₈, in space group R-3m, lies 8 meV per atom below the crystal."]}, "run_times": {"this_property": ["Our DFT code, r²SCAN single point (13 atoms, 72 k-points): 11 s on 4 vCPUs (Intel Xeon).", "Our DFT code, HSE06 single point with band energies (13 atoms, 75 k-points, bands at 6 k-points): 98 s on 16 vCPUs (Intel Xeon).", "Our DFT code, r²SCAN single point with band energies (13 atoms, 135 k-points, bands at 4 k-points): 14 s on 4 vCPUs (Intel Xeon).", "Our DFT code, r²SCAN DFPT Γ-point phonons, permittivity and Born charges with their ground state (13 atoms, 5×5×5 k-mesh, further k-points of its own for the field's response): 51 s on 16 vCPUs (AMD EPYC).", "pydefect, finite-size charge corrections, 15 runs: 1 to 3 s each on 4 vCPUs, summing to 31 s.", "Its runs, timed or not, include those on the perfect crystal, and any on an element, but not those behind its hull of competing phases."]}}